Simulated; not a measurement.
{"formula": "Y2AuO2", "space_group": "I4/mmm", "property": "plasma frequency and Fermi velocity", "method": {"name": "r²SCAN", "program": "The DFT code and BoltzTraP2 26.3.1", "known_error": "In our tests on 28 metals, its plasma frequencies missed the measured ones by 13% in the median and were mostly too high, most of all in the magnets Fe and FeSn, at 1.7 and 2.6 times the measured."}, "notes": ["BoltzTraP2 interpolated the bands from 525 irreducible k-points. The sums over the Fermi surface are at 300 K, without spin–orbit coupling. The plasma frequency is Drude's, unscreened. All electrons are taken to have one mean free path λ, which isn't calculated. Correlations that make electrons heavier are left out."], "structure": {"cell": {"a": 3.865, "c": 11.898}, "sites": [["Y", "4e", 0, 0, 0.3425], ["Au", "2a", 0, 0, 0], ["O", "4d", 0, 0.5, 0.25]], "relaxed_in": "r²SCAN", "starting_structure": "a calculated one from the Alexandria database"}, "values": {"plasma_frequency_eV": 4.19, "rms_fermi_velocity_1e5_m_per_s": 8.3, "resistivity_times_mean_free_path_1e-16_ohm_m2": 23.4, "lowest_plasma_frequency_eV": 0.48, "highest_plasma_frequency_eV": 5.12, "resistivity_times_mean_free_path_along_best_axis_1e-16_ohm_m2": 15.6, "resistivity_times_mean_free_path_along_worst_axis_1e-16_ohm_m2": null}, "ground_state": {"method": "r²SCAN", "program": "dft", "energy_above_hull_meV_per_atom": 49, "magnetic_order": "none"}, "notes_on_the_results": {"notes": ["The plasma frequency is 5.12 eV in the ab plane and 0.48 along c, with a root mean square of 4.19. On their own k-mesh, these sums have 0.17 states per eV and atom at the Fermi level.", "The resistivity times λ is 15.6 × 10⁻¹⁶ Ω m² in the ab plane and 1800 along c, with a harmonic mean of 23.4. A product of over 999 isn't given as a value, since it is only rough, and the k-mesh's noise can make it far too low."]}, "run_times": {"this_property": ["r²SCAN single point with band energies, 4 runs (5 atoms, 512 k-points): from 8 s (bands at 87 k-points) to 19 s (bands at 320 k-points) on 4 vCPUs (AMD EPYC), summing to 59 s.", "r²SCAN single point with band energies (5 atoms, 512 k-points, bands at 525 k-points): 8 s on 16 vCPUs (AMD EPYC).", "BoltzTraP2, band interpolation and Boltzmann transport, 3 runs (5 atoms, 2 bands): from 4 s (87 irreducible k-points) to 6 s (525 irreducible k-points) on 4 vCPUs (AMD EPYC), summing to 14 s.", "Together these used 7.0 vCPU-minutes."]}}